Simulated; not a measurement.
{"formula": "Pt7Zn3", "space_group": "C2/m", "property": "Bader charges", "method": {"name": "r²SCAN, with Bader's analysis of the density", "program": "our DFT code", "known_error": "In our tests on over 100 crystals, our DFT code's and VASP's mean charges of an element differed by 0.01 e in the median, and by about 0.3 e at most, in perchlorates, where our DFT code's match a calculation with all the electrons."}, "notes": ["Sites are numbered by element in the order of the structure's list, and are given only where an element's atoms differ by 0.05 e or more.", "A Bader charge is not an oxidation state: in a salt it's usually smaller, and in an alloy it also counts how the atoms share the space.", "Our own script averages the atoms' charges, and gives any maximum of the density on a bond between two like atoms of a non-metal or metalloid to those atoms.", "Electrons between the atoms, as in an electride, count as an atom's unless the density has a maximum there.", "The values leave out spin–orbit coupling."], "values": {"mean_charges_e": {"Pt": -0.32, "Zn": 0.75}, "charges_of_unlike_sites_e": {"Pt1": -0.29, "Pt2": -0.37, "Pt3": -0.37, "Pt4": -0.25, "Zn1": 0.8, "Zn2": 0.73}, "mean_basin_volumes_Å3": {"Pt": 16.7, "Zn": 9.9}}, "structure": {"cell": {"a": 14.013, "b": 3.935, "c": 5.494, "beta": 104.07}, "sites": [["Pt", "2a", 0, 0, 0], ["Pt", "4i", 0.2026, 0, 0.6108], ["Pt", "4i", 0.3947, 0, 0.1904], ["Pt", "4i", 0.4017, 0, 0.6926], ["Zn", "2c", 0, 0, 0.5], ["Zn", "4i", 0.1966, 0, 0.1065]], "relaxed_in": "r²SCAN", "starting_structure": "a calculated one from the Alexandria database"}, "ground_state": {"method": "r²SCAN", "program": "our DFT code", "energy_above_hull_meV_per_atom": 7, "magnetic_order": "none"}, "run_times": {"this_property": ["Our DFT code, r²SCAN single point with Bader charges (10 atoms, 648 k-points): 19 s on 16 vCPUs (AMD EPYC)."]}}